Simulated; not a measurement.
{"material": "amorphous Si₄₃Y₂₆Al₂₄B₇ oxynitride with 20% N", "nominal_atomic_percent": {"Al": 9.38, "B": 2.74, "N": 12.18, "O": 48.74, "Si": 16.8, "Y": 10.16}, "how_its_cells_were_made": "The learned potential PET-MAD-S 1.6 cooled 6 melts of about 99 atoms (starting temperature 4200 to 4400 K) at 120 K/ps, with its pressure corrected to DFT's, to 45% of their starting temperature, and then to 300 K in a few ps. VASP, in r²SCAN+rVV10 without spin, then relaxed each glass's atoms and volume at 0 K. Springs kept the hot anions from pairing. So fast a quench leaves more disorder than a real glass has, and the composition may really crystallise or unmix.", "cell": "Number 6 of 6. One cell's values scatter about the glass's.", "atoms_in_the_cell": {"Al": 10, "B": 2, "N": 12, "O": 49, "Si": 17, "Y": 10}, "structure": {"method": "A learned potential's quench, last relaxed in r²SCAN+rVV10 by our DFT code.", "cubic_cell_side_angstrom": 10.757, "positions_angstrom": {"Al": [[7.86, 10.6, 10.06], [7.12, 7.42, 2.6], [0.32, 9.21, 5.64], [4.27, 1.81, 2.82], [4.55, 10.15, 9.62], [6.41, 6.04, 7.72], [1.69, 2.61, 4.28], [1.23, 3.9, 7.19], [8.97, 7.81, 0.33], [9.73, 3.48, 0.47]], "B": [[3.67, 1.68, 10.74], [2.61, 8.79, 0.61]], "N": [[3.28, 7.63, 6.46], [4.75, 1.63, 0.97], [7.35, 4.41, 4.21], [6.25, 9.69, 10.03], [7.55, 5.14, 8.88], [7.4, 9.92, 3.29], [0.97, 3.84, 5.42], [5.82, 1.56, 3.74], [2.67, 7.79, 1.52], [1.86, 9.13, 4.6], [5.41, 7.06, 8.98], [7.48, 0.67, 5.75]], "O": [[1.0, 7.04, 8.55], [7.11, 5.81, 1.94], [8.13, 0.28, 8.38], [1.2, 6.62, 5.1], [4.51, 2.56, 7.07], [5.91, 8.47, 6.46], [0.28, 4.54, 0.15], [6.51, 3.44, 1.59], [0.86, 4.99, 3.01], [2.43, 1.14, 5.1], [3.6, 6.93, 3.87], [2.82, 4.62, 7.42], [0.54, 1.68, 3.35], [8.99, 2.96, 9.75], [7.28, 7.41, 0.06], [3.04, 3.01, 3.16], [6.43, 2.84, 9.86], [9.7, 5.62, 5.05], [8.84, 8.09, 2.1], [9.17, 9.45, 10.44], [2.19, 5.74, 10.26], [1.47, 9.21, 10.62], [7.55, 2.74, 7.47], [4.25, 5.63, 1.58], [0.88, 10.43, 7.02], [7.36, 0.92, 0.67], [0.18, 4.76, 8.36], [7.66, 7.22, 4.25], [7.67, 6.17, 6.42], [8.56, 1.61, 3.43], [10.01, 10.5, 2.23], [5.39, 4.87, 6.83], [1.48, 2.18, 7.71], [0.19, 0.54, 9.29], [10.02, 8.38, 6.84], [10.04, 6.79, 10.14], [9.82, 1.6, 6.95], [3.56, 0.08, 2.99], [3.85, 1.05, 9.5], [5.44, 7.95, 2.27], [9.7, 9.32, 4.51], [2.45, 2.16, 0.35], [4.02, 9.66, 8.03], [3.73, 9.65, 0.33], [8.98, 4.03, 1.93], [4.11, 10.16, 5.59], [7.87, 8.02, 8.33], [10.18, 1.9, 1.11], [4.47, 4.44, 9.27]], "Si": [[7.26, 0.72, 4.04], [7.69, 3.5, 8.98], [6.33, 2.18, 0.58], [0.64, 5.73, 9.75], [2.9, 10.45, 4.45], [8.07, 5.77, 4.89], [0.51, 5.22, 4.56], [3.95, 7.09, 2.28], [8.23, 1.26, 7.12], [9.92, 1.37, 2.64], [0.31, 1.05, 7.77], [9.03, 9.46, 3.04], [4.38, 8.84, 6.6], [2.53, 7.54, 4.95], [7.54, 4.35, 2.53], [4.3, 4.03, 7.74], [6.64, 8.12, 9.44]], "Y": [[6.19, 2.97, 5.53], [5.54, 10.13, 1.76], [5.9, 5.45, 10.7], [3.23, 0.87, 7.21], [9.42, 6.31, 7.77], [2.22, 4.53, 1.42], [7.88, 8.9, 6.02], [0.06, 8.98, 8.93], [3.2, 6.59, 8.5], [1.03, 0.5, 0.55]]}}, "density": {"method": "The volume that VASP's r²SCAN+rVV10 gave after the learned potential's quench.", "known_error": "It was 4% from the measured density (root mean square) in 45 oxide glasses and dense films.", "g_per_cm3": 3.48}, "thermal_conductivity": {"method": "Calculated by the harmonic theory of Allen and Feldman, in r²SCAN+rVV10 without spin, by our plane-wave PAW DFT code. That relaxed the cell's atoms again at its volume, to 0.003 eV/Å, and found its force constants by perturbation theory, at 500 eV and Γ. They were interpolated to 4×4×4 wavevectors, with the long-ranged forces of the Born charges. A mode's diffusivity sums its couplings to the others by the heat flux, and we gave that sum's delta function a Gaussian's standard deviation of 1.4 meV, which is four spacings of the lower half of the modes. The modes have Bose–Einstein statistics, and the structure is frozen at every temperature. Anharmonicity, the long free paths of sound waves, any electrons' heat and a film's interfaces are left out.", "known_error": "It usually reads low, and it failed its check on films. For about 55 bulk oxide glasses at room temperature, it gave a median 0.8 of the measured value, and 0.65 to 1.1 for eight in ten. About a quarter of those were measured as diffusivities, which we multiplied by our own heat capacities. For 19 oxide and nitride films the median was 0.8 too, but that range was 0.5 to 1.6, and it predicted the changes between one laboratory's films no better than assuming none. In–Zn and In–Ga–Zn oxides read 0.45 to 0.75, and no oxide of Hf or Zr could be checked. Other temperatures are nearly unchecked, and the cold values can be much lower still, as Si₃N₄'s was at 100 K.", "at_300_k_w_per_m_k": 0.93, "along_x_y_and_z_at_300_k_w_per_m_k": [0.914, 0.906, 0.969], "by_temperature_w_per_m_k": {"100 K": 0.446, "150 K": 0.631, "200 K": 0.764, "250 K": 0.86, "300 K": 0.93, "400 K": 1.02, "500 K": 1.08, "600 K": 1.11}}, "dielectric_response": {"method": "Perturbation theory in r²SCAN+rVV10 by our DFT code, on a shifted 2×2×2 mesh, with the ions' part from the harmonic modes at Γ. One soft mode can dominate that part in a cell.", "known_error": "These weren't themselves checked against measurements. In 356 oxide cells both constants were a median 2% above those of a method in VASP, whose static constant erred by about 25% against measured oxides. That one was 1.6 to 1.8 times too high for five of nine films with much La or Zr, and only 0.4 to 0.6 of the four highest measured constants, those of Nb₂O₅, SrTa₂O₆, LaLuO₃ and a bismuth borate.", "electronic_dielectric_constant": 3.18, "static_dielectric_constant": 10.3, "mean_born_charges_e": {"Al": 2.79, "B": 2.07, "N": -2.25, "O": -1.96, "Si": 3.2, "Y": 3.68}}, "run_times": ["r²SCAN+rVV10 relaxation, perturbation theory with a field and Allen–Feldman sums in our DFT code (100 atoms): 405 s on 16 vCPUs (AMD EPYC)."]}